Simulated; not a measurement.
{"formula": "FrSb2", "space_group": "C2/m", "property": "spin–orbit splittings at the band edges", "method": {"name": "r²SCAN with spin–orbit coupling", "program": "dft", "known_error": "In our tests on 11 semiconductors with no atom heavier than tellurium, r²SCAN's split-off energies were typically 5% under the measured ones (in Carrier and Wei, arXiv:cond-mat/0403409), while its gaps are usually too narrow, and its spin splittings have had only one test against measurement (Sakano et al., arXiv:1205.3005)."}, "notes": ["The bands, and so the gap, were made self-consistent with spin–orbit coupling, with no atom moved.", "The crystal has an inversion, which with time reversal keeps every level twofold, so no band's spins are split.", "Coordinates of k are in the reciprocal axes of the conventional cell.", "The remaining notes are on the crystal's structure and ground state.", "Nearly all the compounds of Fr from which the hull is built are copies of like elements' compounds, so a missing competing phase is likelier than usual.", "Without spin–orbit coupling, a narrow gap in r²SCAN+rVV10 of a compound of Sb, Te, Hg or Tl can be too wide as well as too narrow."], "values": {"r²SCAN_gap_without_the_coupling_eV": 0.74, "r²SCAN_gap_with_the_coupling_eV": 0.7, "valence_top_at": "zone-boundary point k = (1, 0, 0)", "conduction_bottom_at": "zone-boundary point k = (0, 0, 0.5)", "valence_spin_splitting_meV": 0, "valence_spin_splitting_coefficient_α_eV_Å": 0, "conduction_spin_splitting_meV": 0, "conduction_spin_splitting_coefficient_α_eV_Å": 0}, "structure": {"cell": {"a": 14.881, "b": 4.197, "c": 8.876, "beta": 105.97}, "sites": [["Fr", "4i", 0.1656, 0, 0.2016], ["Sb", "4i", 0.0909, 0, 0.609], ["Sb", "4i", 0.4357, 0, 0.1927]], "relaxed_in": "r²SCAN+rVV10", "starting_structure": "a guess, made by putting other elements into another crystal's structure, with its cell estimated from like compounds, by learned potentials and a fit to DFT's volumes"}, "ground_state": {"method": "r²SCAN+rVV10", "program": "dft", "energy_above_hull_meV_per_atom": 0, "magnetic_order": "none"}, "notes_on_the_results": {"notes": ["Without the coupling, neither edge is a threefold level that lies clear of the other bands, so no split-off energy is given."]}, "run_times": {"this_property": ["r²SCAN single point, 2 runs (6 atoms): 12 s (36 k-points) and 27 s (144 k-points) on 4 vCPUs (Intel Xeon).", "r²SCAN single point with band energies (6 atoms, 96 k-points, bands at 139 k-points): 14 s on 16 vCPUs (Intel Xeon).", "r²SCAN single point with band energies (6 atoms, 96 k-points, bands at 37 k-points): 28 s on 4 vCPUs (Intel Xeon).", "r²SCAN+SOC single point with band energies (6 atoms, 60 k-points, with a search for the band edges over many further k-points): 5.5 min on 16 vCPUs (Intel Xeon).", "Together these used 95 vCPU-minutes."]}}